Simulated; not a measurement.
{"material": "Re(0001) on LiNbO₃(11−20) (lithium niobate structure)", "family": "metal films on oxides and halides", "design": {"metal": "Re(0001)", "substrate": "LiNbO3(11-20)"}, "interface": "Re(0001) on LiNbO₃(11−20) (lithium niobate structure)", "metal_structure": "hcp", "model": "A clean film on a clean face, at 0 K. It is strained to a common cell with at least six of its atoms to a layer, and never to a smaller one or a multiple of that, even where the two lattices match, so it usually meets the face at many different sites. The work of adhesion is the work to part them, or twice the metal's surface energy if that is less. The contact angle follows from it by the Young–Dupré equation.", "method": "r²SCAN+rVV10 with PAW at 450 eV, in the DFT code. The learned potential PET-MAD searched for the face's reconstruction and the film's placing, and DFT relaxed the lowest that it found, with the ceramic's lower half held and the film's outer layers rigid. There is no dipole correction. Each material's crystal and surface energy, and an insulator's band edges, were calculated once beforehand, and aren't among this design's timed runs.", "check_against_measurements": {"summary": "The work of adhesion was compared with published wetting, mostly read at second hand (Harding 1970, Ogino 1973, Li 1992, Gladkikh 2015, and others). Nearly all is of liquid drops, whose works were divided by 0.78, the median ratio of the liquids' measured tensions to the calculated surface energies. On 46 pairs, changes were 0.73 J/m² off, against 0.84 for predicting none, but changes of substrate alone were no better than predicting none, and Fe, Co and Ni on silica came out about 1 J/m² too low. So the least change is supported only for a change of metal. A single contact angle, fitted to all pairs, does better, at 0.60. Pairs that reacted in the laboratory were left out, though some are allowed here, such as Ti on MgO. The angle was not scored, and the height and the barrier are unchecked. Three pairs that were found later, on Y₂O₃ and BaTiO₃, were missed by 0.4 to 0.6 J/m², and leave those figures nearly as they are. Only 16 of the listed crystals were compared, so the rest are unchecked, as are films of Sb, Bi and compounds.", "properties": {"work of adhesion": {"bar": "missed, with an error in a change of 0.73 J/m² where at most 0.45 was allowed, and 73% of signs right where 80% were needed", "least_change_taken_as_resolved": "0.8 J/m²"}}, "failed": {"a work of adhesion's change between two substrates": "an error in a change of 0.68 J/m², against a bar of 0.45 and 0.60 for predicting no change"}}, "warnings": ["There is no Hubbard U, and no spin unless the metal is a magnet, so electrons that pass to the oxide's cations are poorly described."], "caution": "Some of these results are doubtful; see the notes after them.", "work_of_adhesion_J_per_m2": 1.65, "work_to_part_J_per_m2": 1.65, "work_to_part_before_sides_relax_J_per_m2": 3.51, "work_to_part_by_PET_MAD_J_per_m2": 1.47, "given_back_as_sides_relax_J_per_m2": {"film": 0.15, "ceramic": 1.71}, "contact_angle_degrees": 119, "metal_surface_energy_J_per_m2": 3.21, "ceramic_surface_energy_mean_of_both_faces_J_per_m2": 1.41, "first_layer_above_highest_ceramic_atom_angstrom": 1.29, "first_layer_to_nearest_ceramic_atom": {"Re–O": {"least_angstrom": 2.0, "mean_angstrom": 2.39, "film_atoms": 18, "film_atoms_near_the_least": 13, "near_means_within_angstrom": 0.35}, "Re–Li": {"least_angstrom": 3.07, "mean_angstrom": 3.45, "film_atoms": 18, "film_atoms_near_the_least": 8, "near_means_within_angstrom": 0.35}, "Re–Nb": {"least_angstrom": 2.64, "mean_angstrom": 3.27, "film_atoms": 18, "film_atoms_near_the_least": 4, "near_means_within_angstrom": 0.35}}, "in_the_top_angstrom_of_a_cell_of_the_bare_face": "3 O, 2 Li and 2 Nb", "area_angstrom2": 122.6, "film_principal_strains": [0.0492, -0.0102], "angle_as_laid_between_film_shortest_in_plane_bond_and_face_shortest_repeat_degrees": 0.0, "k_mesh": [5, 1, 1], "electron_barrier_with_HSE06_edges_eV": 1.24, "ceramic_HSE06_gap_on_its_mesh_eV": 5.07, "barrier_range_over_the_middle_atoms_eV": 1.88, "barrier_definition": "The bulk's HSE06 conduction edge, lined up on the electrostatic potential at the slab's middle atoms, less the slab's r²SCAN+rVV10 Fermi level. The range is the span of those atoms' line-ups. That span is between single sites of a thin, relaxed slab, and isn't the mean's error. In 173 test designs the innermost atoms alone moved the mean by at most about 0.25 eV.", "bulk_HSE06_and_r2SCAN_edges_seconds_on_16_CPUs": 8, "crystals": ["LiNbO₃ is indexed in R3c, with a = 5.114 Å, c = 13.845 Å, as DFT relaxed it. It started from the Crystallography Open Database's entry 2101175, which PET-MAD relaxed first."], "structure_relaxed_by_PET_MAD": {"cell_angstrom": [[0.515, 5.455, 0.0], [-22.485, 0.0, 0.0], [0.0, 0.0, 28.899]], "elements": ["O", "O", "O", "O", "O", "O", "O", "O", "O", "Li", "Li", "Li", "Li", "Li", "Li", "Nb", "Nb", "Nb", "Nb", "Nb", "Nb", "O", "O", "O", "O", "O", "O", "O", "O", "O", "O", "O", "O", "O", "O", "O", "O", "O", "O", "Li", "Li", "Li", "Li", "Li", "Li", "Nb", "Nb", "Nb", "Nb", "Nb", "Nb", "O", "O", "O", "O", "O", "O", "O", "O", "O", "O", "O", "O", "O", "O", "O", "O", "O", "O", "Li", "Li", "Li", "Li", "Li", "Li", "Nb", "Nb", "Nb", "Nb", "Nb", "Nb", "O", "O", "O", "O", "O", "O", "O", "O", "O", "O", "O", "O", "O", "O", "O", "O", "O", "O", "Li", "Li", "Li", "Li", "Li", "Li", "Nb", "Nb", "Nb", "Nb", "Nb", "Nb", "O", "O", "O", "O", "O", "O", "O", "O", "O", "Re", "Re", "Re", "Re", "Re", "Re", "Re", "Re", "Re", "Re", "Re", "Re", "Re", "Re", "Re", "Re", "Re", "Re", "Re", "Re", "Re", "Re", "Re", "Re", "Re", "Re", "Re", "Re", "Re", "Re", "Re", "Re", "Re", "Re", "Re", "Re", "Re", "Re", "Re", "Re", "Re", "Re", "Re", "Re", "Re", "Re", "Re", "Re", "Re", "Re", "Re", "Re", "Re", "Re", "Re", "Re", "Re", "Re", "Re", "Re", "Re", "Re", "Re", "Re", "Re", "Re", "Re", "Re", "Re", "Re", "Re", "Re"], "positions_angstrom": [[-4.633, 1.416, 5.5], [-12.128, 1.416, 5.5], [-19.623, 1.416, 5.5], [-1.121, 5.094, 5.59], [-8.616, 5.094, 5.59], [-16.111, 5.094, 5.59], [-6.816, 3.083, 5.725], [-14.311, 3.083, 5.725], [-21.806, 3.083, 5.725], [-7.357, 0.466, 6.167], [-14.852, 0.466, 6.167], [-22.347, 0.466, 6.167], [-3.502, 0.106, 6.216], [-10.997, 0.106, 6.216], [-18.492, 0.106, 6.216], [-1.088, 3.549, 6.498], [-8.583, 3.549, 6.498], [-16.078, 3.549, 6.498], [-5.017, 2.871, 6.416], [-12.512, 2.871, 6.416], [-20.007, 2.871, 6.416], [-3.074, 3.46, 6.51], [-10.569, 3.46, 6.51], [-18.064, 3.46, 6.51], [-5.31, 4.953, 7.259], [-12.805, 4.953, 7.259], [-20.3, 4.953, 7.259], [-0.881, 1.581, 7.388], [-8.376, 1.581, 7.388], [-15.871, 1.581, 7.388], [-0.586, 4.25, 8.132], [-8.082, 4.25, 8.132], [-15.576, 4.25, 8.132], [-5.418, 2.232, 8.112], [-12.914, 2.232, 8.112], [-20.408, 2.232, 8.112], [-3.365, 0.577, 8.302], [-10.86, 0.577, 8.302], [-18.355, 0.577, 8.302], [-3.597, 2.664, 9.195], [-11.092, 2.664, 9.195], [-18.587, 2.664, 9.195], [-7.146, 2.773, 9.07], [-14.641, 2.773, 9.07], [-22.136, 2.773, 9.07], [-5.379, 0.254, 8.887], [-12.874, 0.254, 8.887], [-20.369, 0.254, 8.887], [-1.577, 0.672, 8.903], [-9.072, 0.672, 8.903], [-16.567, 0.672, 8.903], [-7.087, 0.601, 9.646], [-14.582, 0.601, 9.646], [-22.077, 0.601, 9.646], [-1.732, 2.273, 9.888], [-9.227, 2.273, 9.888], [-16.722, 2.273, 9.888], [-4.318, 4.294, 9.973], [-11.813, 4.294, 9.973], [-19.308, 4.294, 9.973], [-4.56, 1.592, 10.577], [-12.099, 1.558, 10.558], [-19.605, 1.601, 10.634], [-1.408, 5.045, 10.679], [-8.916, 5.025, 10.623], [-16.449, 5.04, 10.664], [-6.806, 3.323, 10.886], [-14.364, 3.303, 10.927], [-21.799, 3.371, 11.005], [-7.664, 0.156, 11.5], [-14.953, 0.218, 11.527], [-22.485, 0.13, 11.514], [-3.177, 5.5, 11.445], [-10.685, 5.456, 11.402], [-18.14, 5.557, 11.579], [-1.338, 3.293, 11.552], [-8.83, 3.266, 11.596], [-16.264, 3.336, 11.55], [-5.102, 3.095, 11.518], [-12.574, 3.018, 11.595], [-20.005, 3.146, 11.571], [-3.084, 3.457, 12.186], [-10.637, 3.367, 12.156], [-18.087, 3.456, 12.189], [-5.286, 5.086, 12.371], [-12.828, 4.96, 12.483], [-20.268, 5.034, 12.685], [-0.938, 1.728, 12.642], [-8.317, 1.693, 12.472], [-15.904, 1.67, 12.637], [-0.604, 4.34, 13.286], [-8.11, 4.354, 13.18], [-15.666, 4.335, 13.218], [-5.403, 2.379, 13.279], [-12.991, 2.181, 13.2], [-20.311, 2.434, 13.353], [-3.322, 0.703, 13.441], [-10.885, 0.588, 13.506], [-18.384, 0.696, 13.539], [-3.544, 2.818, 13.953], [-10.871, 2.553, 13.866], [-18.288, 2.86, 13.989], [-7.415, 2.675, 13.937], [-14.729, 2.742, 13.918], [-21.974, 3.036, 14.133], [-5.309, 0.415, 13.942], [-12.696, 0.138, 14.119], [-20.302, 0.632, 14.169], [-1.558, 0.478, 14.119], [-9.104, 0.382, 14.36], [-16.548, 0.514, 14.179], [-7.087, 0.718, 14.68], [-14.565, 0.564, 14.712], [-22.135, 1.198, 14.722], [-2.684, 2.023, 15.57], [-9.244, 2.288, 14.797], [-16.68, 2.47, 15.102], [-4.218, 4.335, 14.834], [-11.733, 3.903, 14.748], [-20.089, 4.286, 15.505], [-21.444, 7.041, 16.791], [-16.53, 6.792, 16.795], [-18.852, 8.276, 16.824], [-21.265, 9.795, 16.832], [-11.447, 6.567, 16.91], [-13.785, 8.066, 16.947], [-16.151, 9.442, 16.682], [-18.979, 5.592, 16.743], [-6.479, 6.236, 16.781], [-8.871, 7.76, 16.78], [-11.249, 9.28, 16.762], [-14.125, 5.416, 16.713], [-1.561, 5.885, 16.788], [-3.931, 7.446, 16.843], [-6.27, 8.948, 16.926], [-9.135, 4.995, 16.827], [-1.205, 8.744, 16.85], [-4.201, 4.675, 16.838], [-19.809, 7.001, 18.889], [-14.856, 6.718, 18.915], [-17.194, 8.27, 18.909], [-19.55, 9.746, 18.962], [-9.833, 6.445, 18.975], [-12.212, 7.981, 18.989], [-14.605, 9.489, 18.917], [-17.451, 5.509, 19.009], [-4.906, 6.138, 18.921], [-7.266, 7.648, 18.92], [-9.654, 9.147, 18.931], [-12.52, 5.226, 18.871], [-22.42, 5.819, 18.902], [-2.275, 7.356, 18.988], [-4.624, 8.87, 18.949], [-7.488, 4.953, 18.949], [-22.13, 8.525, 18.96], [-2.548, 4.624, 18.94], [-21.446, 7.122, 21.174], [-16.478, 6.818, 21.174], [-18.833, 8.334, 21.174], [-21.188, 9.849, 21.174], [-11.51, 6.515, 21.174], [-13.865, 8.031, 21.174], [-16.22, 9.546, 21.174], [-19.091, 5.606, 21.174], [-6.542, 6.212, 21.174], [-8.897, 7.728, 21.174], [-11.252, 9.243, 21.174], [-14.123, 5.303, 21.174], [-1.574, 5.909, 21.174], [-3.929, 7.424, 21.174], [-6.284, 8.94, 21.174], [-9.154, 5.0, 21.174], [-1.316, 8.637, 21.174], [-4.186, 4.697, 21.174], [-19.79, 7.02, 23.399], [-14.822, 6.718, 23.399], [-17.177, 8.233, 23.399], [-19.532, 9.748, 23.399], [-9.854, 6.414, 23.399], [-12.209, 7.93, 23.399], [-14.564, 9.445, 23.399], [-17.435, 5.505, 23.399], [-4.886, 6.111, 23.399], [-7.241, 7.627, 23.399], [-9.596, 9.142, 23.399], [-12.467, 5.202, 23.399], [-22.403, 5.808, 23.399], [-2.273, 7.324, 23.399], [-4.628, 8.839, 23.399], [-7.499, 4.899, 23.399], [-22.145, 8.536, 23.399], [-2.53, 4.596, 23.399]]}, "structure_relaxed_by_DFT": {"cell_angstrom": [[0.515, 5.455, 0.0], [-22.485, 0.0, 0.0], [0.0, 0.0, 28.899]], "elements": ["O", "O", "O", "O", "O", "O", "O", "O", "O", "Li", "Li", "Li", "Li", "Li", "Li", "Nb", "Nb", "Nb", "Nb", "Nb", "Nb", "O", "O", "O", "O", "O", "O", "O", "O", "O", "O", "O", "O", "O", "O", "O", "O", "O", "O", "Li", "Li", "Li", "Li", "Li", "Li", "Nb", "Nb", "Nb", "Nb", "Nb", "Nb", "O", "O", "O", "O", "O", "O", "O", "O", "O", "O", "O", "O", "O", "O", "O", "O", "O", "O", "Li", "Li", "Li", "Li", "Li", "Li", "Nb", "Nb", "Nb", "Nb", "Nb", "Nb", "O", "O", "O", "O", "O", "O", "O", "O", "O", "O", "O", "O", "O", "O", "O", "O", "O", "O", "Li", "Li", "Li", "Li", "Li", "Li", "Nb", "Nb", "Nb", "Nb", "Nb", "Nb", "O", "O", "O", "O", "O", "O", "O", "O", "O", "Re", "Re", "Re", "Re", "Re", "Re", "Re", "Re", "Re", "Re", "Re", "Re", "Re", "Re", "Re", "Re", "Re", "Re", "Re", "Re", "Re", "Re", "Re", "Re", "Re", "Re", "Re", "Re", "Re", "Re", "Re", "Re", "Re", "Re", "Re", "Re", "Re", "Re", "Re", "Re", "Re", "Re", "Re", "Re", "Re", "Re", "Re", "Re", "Re", "Re", "Re", "Re", "Re", "Re", "Re", "Re", "Re", "Re", "Re", "Re", "Re", "Re", "Re", "Re", "Re", "Re", "Re", "Re", "Re", "Re", "Re", "Re"], "positions_angstrom": [[-4.633, 1.416, 5.5], [-12.128, 1.416, 5.5], [-19.623, 1.416, 5.5], [-1.121, 5.094, 5.59], [-8.616, 5.094, 5.59], [-16.111, 5.094, 5.59], [-6.816, 3.083, 5.725], [-14.311, 3.083, 5.725], [-21.806, 3.083, 5.725], [-7.357, 0.466, 6.167], [-14.852, 0.466, 6.167], [-22.347, 0.466, 6.167], [-3.502, 0.106, 6.216], [-10.997, 0.106, 6.216], [-18.492, 0.106, 6.216], [-1.088, 3.549, 6.498], [-8.583, 3.549, 6.498], [-16.078, 3.549, 6.498], [-5.017, 2.871, 6.416], [-12.512, 2.871, 6.416], [-20.007, 2.871, 6.416], [-3.074, 3.46, 6.51], [-10.569, 3.46, 6.51], [-18.064, 3.46, 6.51], [-5.31, 4.953, 7.259], [-12.805, 4.953, 7.259], [-20.3, 4.953, 7.259], [-0.881, 1.581, 7.388], [-8.376, 1.581, 7.388], [-15.871, 1.581, 7.388], [-0.586, 4.25, 8.132], [-8.082, 4.25, 8.132], [-15.576, 4.25, 8.132], [-5.418, 2.232, 8.112], [-12.914, 2.232, 8.112], [-20.408, 2.232, 8.112], [-3.365, 0.577, 8.302], [-10.86, 0.577, 8.302], [-18.355, 0.577, 8.302], [-3.597, 2.664, 9.195], [-11.092, 2.664, 9.195], [-18.587, 2.664, 9.195], [-7.146, 2.773, 9.07], [-14.641, 2.773, 9.07], [-22.136, 2.773, 9.07], [-5.379, 0.254, 8.887], [-12.874, 0.254, 8.887], [-20.369, 0.254, 8.887], [-1.577, 0.672, 8.903], [-9.072, 0.672, 8.903], [-16.567, 0.672, 8.903], [-7.087, 0.601, 9.646], [-14.582, 0.601, 9.646], [-22.077, 0.601, 9.646], [-1.732, 2.273, 9.888], [-9.227, 2.273, 9.888], [-16.722, 2.273, 9.888], [-4.318, 4.294, 9.973], [-11.813, 4.294, 9.973], [-19.308, 4.294, 9.973], [-4.57, 1.595, 10.551], [-12.086, 1.555, 10.537], [-19.612, 1.588, 10.602], [-1.405, 5.066, 10.655], [-8.915, 5.033, 10.596], [-16.413, 5.026, 10.613], [-6.813, 3.332, 10.856], [-14.345, 3.282, 10.894], [-21.812, 3.344, 10.984], [-7.654, 0.15, 11.512], [-15.051, 0.182, 11.535], [-22.458, 0.145, 11.54], [-3.177, 5.536, 11.446], [-10.666, 5.487, 11.413], [-18.056, 5.57, 11.543], [-1.338, 3.318, 11.546], [-8.829, 3.282, 11.62], [-16.245, 3.28, 11.598], [-5.121, 3.1, 11.514], [-12.586, 3.016, 11.578], [-20.003, 3.129, 11.578], [-3.091, 3.464, 12.156], [-10.639, 3.365, 12.153], [-18.096, 3.452, 12.155], [-5.3, 5.078, 12.33], [-12.831, 4.953, 12.433], [-20.296, 4.972, 12.642], [-0.931, 1.783, 12.668], [-8.3, 1.699, 12.43], [-15.933, 1.647, 12.574], [-0.625, 4.39, 13.249], [-8.103, 4.366, 13.155], [-15.642, 4.314, 13.183], [-5.42, 2.388, 13.254], [-12.988, 2.165, 13.181], [-20.304, 2.363, 13.321], [-3.344, 0.724, 13.397], [-10.889, 0.582, 13.554], [-18.385, 0.641, 13.511], [-3.545, 2.818, 13.932], [-10.888, 2.559, 13.879], [-18.249, 2.726, 13.902], [-7.425, 2.676, 13.932], [-14.798, 2.651, 13.907], [-22.033, 2.958, 14.001], [-5.298, 0.406, 13.901], [-12.728, 0.142, 14.06], [-20.274, 0.541, 14.14], [-1.563, 0.519, 14.126], [-9.08, 0.398, 14.399], [-16.572, 0.43, 14.32], [-7.069, 0.756, 14.661], [-14.57, 0.596, 14.693], [-22.099, 1.144, 14.687], [-2.68, 1.983, 15.522], [-9.233, 2.291, 14.762], [-16.709, 2.332, 15.012], [-4.211, 4.354, 14.794], [-11.767, 3.93, 14.74], [-20.094, 4.287, 15.471], [-21.414, 7.072, 16.762], [-16.484, 6.871, 16.861], [-18.831, 8.303, 16.853], [-21.232, 9.816, 16.827], [-11.378, 6.565, 16.919], [-13.792, 8.07, 16.941], [-16.137, 9.489, 16.661], [-18.997, 5.606, 16.754], [-6.481, 6.242, 16.775], [-8.84, 7.793, 16.754], [-11.245, 9.286, 16.758], [-14.097, 5.425, 16.717], [-1.527, 5.852, 16.786], [-3.875, 7.464, 16.859], [-6.242, 8.954, 16.932], [-9.156, 4.979, 16.823], [-1.222, 8.707, 16.836], [-4.174, 4.691, 16.816], [-19.803, 7.016, 18.87], [-14.817, 6.728, 18.925], [-17.17, 8.286, 18.911], [-19.529, 9.769, 18.898], [-9.811, 6.47, 18.928], [-12.204, 8.006, 18.948], [-14.57, 9.503, 18.878], [-17.415, 5.516, 18.915], [-4.886, 6.146, 18.907], [-7.249, 7.666, 18.917], [-9.623, 9.177, 18.946], [-12.488, 5.242, 18.887], [-22.38, 5.854, 18.881], [-2.253, 7.352, 18.918], [-4.596, 8.896, 18.937], [-7.474, 4.978, 18.906], [-22.123, 8.535, 18.921], [-2.544, 4.633, 18.915], [-21.402, 7.128, 21.163], [-16.434, 6.825, 21.163], [-18.79, 8.34, 21.163], [-21.145, 9.856, 21.163], [-11.466, 6.522, 21.163], [-13.821, 8.037, 21.163], [-16.177, 9.552, 21.163], [-19.047, 5.613, 21.163], [-6.498, 6.219, 21.163], [-8.853, 7.734, 21.163], [-11.209, 9.25, 21.163], [-14.079, 5.31, 21.163], [-1.53, 5.916, 21.163], [-3.885, 7.431, 21.163], [-6.241, 8.946, 21.163], [-9.111, 5.007, 21.163], [-1.272, 8.643, 21.163], [-4.143, 4.704, 21.163], [-19.746, 7.027, 23.388], [-14.778, 6.724, 23.388], [-17.134, 8.239, 23.388], [-19.489, 9.755, 23.388], [-9.81, 6.421, 23.388], [-12.166, 7.936, 23.388], [-14.521, 9.452, 23.388], [-17.391, 5.512, 23.388], [-4.842, 6.118, 23.388], [-7.197, 7.633, 23.388], [-9.553, 9.148, 23.388], [-12.423, 5.209, 23.388], [-22.359, 5.815, 23.388], [-2.229, 7.33, 23.388], [-4.585, 8.846, 23.388], [-7.455, 4.906, 23.388], [-22.102, 8.542, 23.388], [-2.487, 4.603, 23.388]]}, "notes_on_the_results": {"warnings": ["The ceramic's top, from which the height is taken, is at its highest O, and 0.46 Å above the bare face's. Of the atoms in its outer 1 Å, 2 of 9 O have risen by 0.41 to 0.58 Å, 2 of 6 Nb have risen by 0.29 to 0.37 Å, 6 of 9 O have sunk by 0.11 to 0.32 Å, 1 of 6 Nb has sunk by 0.23 Å and 6 of 6 Li have sunk by 0.38 to 0.47 Å. The rest have kept their heights within 0.1 Å."]}, "run_times": ["search of a film's placings with PET-MAD (192 atoms): 364 s on 16 vCPUs (AMD EPYC).", "r²SCAN+rVV10 relaxation of a slab, 6 runs (72 to 192 atoms): 63 to 877 s each on 16 vCPUs (AMD EPYC, Intel Xeon).", "r²SCAN+rVV10 levels of a slab (192 atoms): 132 s on 16 vCPUs (AMD EPYC)."]}